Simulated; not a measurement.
{"formula": "TlNBr", "space_group": "P2_1/c", "property": "Bader charges", "method": {"name": "r²SCAN+rVV10, with Bader's analysis of the density", "program": "our DFT code", "known_error": "In our tests on over 100 crystals, our DFT code's and VASP's mean charges of an element differed by 0.01 e in the median, and by about 0.3 e at most, in perchlorates, where our DFT code's match a calculation with all the electrons."}, "notes": ["A Bader charge is not an oxidation state: in a salt it's usually smaller, and in an alloy it also counts how the atoms share the space.", "Our own script averages the atoms' charges, and gives any maximum of the density on a bond between two like atoms of a non-metal or metalloid to those atoms.", "The values leave out spin–orbit coupling.", "The remaining notes are on the crystal's structure and ground state.", "Without spin–orbit coupling, the gap in r²SCAN+rVV10 of a halide of Tl or Pb is typically about 10% too narrow.", "With spin–orbit coupling a gap in r²SCAN+rVV10 is usually too narrow, so it needn't be nearer the real one than the gap without."], "caution": "The crystal's structure or ground state is in some doubt; see the notes after the results.", "values": {"mean_charges_e": {"Tl": 0.67, "N": -0.02, "Br": -0.65}, "mean_basin_volumes_Å3": {"Tl": 34.0, "N": 18.7, "Br": 37.5}}, "structure": {"cell": {"a": 9.826, "b": 4.48, "c": 9.258, "beta": 75.24}, "sites": [["Tl", "4e", 0.1895, 0.2508, 0.3242], ["N", "4e", 0.5056, 0.0486, 0.9446], ["Br", "4e", 0.1338, 0.7479, 0.0888]], "relaxed_in": "r²SCAN+rVV10", "starting_structure": "a calculated one from the Alexandria database"}, "ground_state": {"method": "r²SCAN+rVV10", "program": "our DFT code", "energy_above_hull_meV_per_atom": 60, "magnetic_order": "none"}, "notes_on_the_results": {"notes": ["The basins leave out 8% of the cell, where the density is under 0.001 electrons per bohr³.", "The remaining notes are on the crystal's structure and ground state.", "The crystal's relaxation moved far from the starting structure."]}, "run_times": {"this_property": ["Our DFT code, r²SCAN+rVV10 single point with Bader charges (12 atoms, 100 k-points): 12 s on 16 vCPUs (Intel Xeon)."]}}